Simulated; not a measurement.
{"formula": "Hf3Ni2CuAl3", "space_group": "P-62m", "property": "Bader charges", "method": {"name": "r²SCAN, with Bader's analysis of the density", "program": "our DFT code", "known_error": "In our tests on over 100 crystals, our DFT code's and VASP's mean charges of an element differed by 0.01 e in the median, and by about 0.3 e at most, in perchlorates, where our DFT code's match a calculation with all the electrons."}, "notes": ["A Bader charge is not an oxidation state: in a salt it's usually smaller, and in an alloy it also counts how the atoms share the space.", "Our own script averages the atoms' charges, and gives any maximum of the density on a bond between two like atoms of a non-metal or metalloid to those atoms.", "Electrons between the atoms, as in an electride, count as an atom's unless the density has a maximum there.", "The values leave out spin–orbit coupling."], "structure": {"cell": {"a": 6.758, "c": 3.564}, "sites": [["Hf", "3f", 0.4126, 0, 0], ["Ni", "2d", "1/3", "2/3", 0.5], ["Cu", "1a", 0, 0, 0], ["Al", "3g", 0.7492, 0, 0.5]], "relaxed_in": "r²SCAN", "starting_structure": "a calculated one from the Open Quantum Materials Database"}, "values": {"mean_charges_e": {"Hf": 1.51, "Ni": -2.27, "Cu": -2.89, "Al": 0.97}, "mean_basin_volumes_Å3": {"Hf": 14.4, "Ni": 21.1, "Cu": 23.6, "Al": 10.7}}, "ground_state": {"method": "r²SCAN", "program": "our DFT code", "energy_above_hull_meV_per_atom": 34, "magnetic_order": "none"}, "run_times": {"this_property": ["Our DFT code, r²SCAN single point with Bader charges (9 atoms, 896 k-points): 70 s on 4 vCPUs (Intel Xeon)."]}}